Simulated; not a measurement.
{"formula": "Co2Ni4Ga2C", "space_group": "P4/mmm", "property": "orbital make-up of the electronic states", "method": {"name": "r²SCAN, with Löwdin's projections of the states", "program": "our DFT code", "known_error": "In our tests on 61 crystals, our DFT code and VASP agreed within 0.05 eV on a centre and 1 point on a share nine times in ten, but another choice of orbitals often changes a share by 10 to 60% of itself, and typically moves a centre by 0.1 eV, or by 0.3 for an early metal's d and 0.7 for a metal's p."}, "notes": ["Our DFT code projects the states on free atoms' orbitals, made orthogonal by Löwdin's method, and our own script averages over energy, so counts and shares are approximate.", "A shell's centre is the mean energy of the middle 80% of its filled states, over all its element's atoms, and its marks are the means around their 10% and 90% points. Its count includes its share of the bonds, so a formally empty shell has one too.", "Energies are from the Fermi level, and states are counted down to −12 eV, or −17 for Ga 4s, Ga 4p and C 2p. A shell may have gaps between its marks, so its centre is a mean and needn't be a level. Weight in a distant band can pull a mark far out, and the centre too.", "Densities of states are of both spins, and are converged to about 5%, except beside narrow peaks and in dips. Those at the Fermi level are averaged over about 0.1 eV, so beside a steep edge they take in its tail.", "The rest of the states lies in shells that aren't named, such as most elements' outer s, or in no orbital, as between the atoms. Most metals' empty p shells aren't projected on, so their neighbours' counts and shares take in part of that weight.", "The remaining notes are on the crystal's structure and ground state.", "r²SCAN puts the magnetic metals Cr, Fe and Co too low in energy beside many of their compounds, so one that has been made can seem unstable, most of all where that element is among its competing phases.", "r²SCAN can give a metal moments that are too large, or that the real one lacks, and can choose the wrong order."], "structure": {"cell": {"a": 3.674, "c": 7.075}, "sites": [["Co", "2e", 0, 0.5, 0.5], ["Ni", "2f", 0, 0.5, 0], ["Ni", "2g", 0, 0, 0.237], ["Ga", "2h", 0.5, 0.5, 0.2382], ["C", "1b", 0, 0, 0.5]], "relaxed_in": "r²SCAN", "starting_structure": "a calculated one, made by putting other elements into a structure from the Materials Project or the Crystallography Open Database and relaxing it with the learned potential PET-OMat"}, "values": {"filled_shells": {"Co 3d": {"electrons_per_atom": 7.8, "centre_eV": -2.11, "lower_mark_eV": -5.1, "upper_mark_eV": -0.6}, "Ni 3d": {"electrons_per_atom": 8.8, "centre_eV": -2.03, "lower_mark_eV": -3.9, "upper_mark_eV": -0.7}, "Ga 4s": {"electrons_per_atom": 1.3, "centre_eV": -7.59, "lower_mark_eV": -9.5, "upper_mark_eV": -3.3}, "Ga 4p": {"electrons_per_atom": 2.4, "centre_eV": -4.25, "lower_mark_eV": -7.8, "upper_mark_eV": -2.2}, "C 2p": {"electrons_per_atom": 3.4, "centre_eV": -6.23, "lower_mark_eV": -8.2, "upper_mark_eV": -3.6}}, "states_at_the_fermi_level_per_eV_per_atom": 0.23, "mean_states_per_eV_per_atom_in_ranges_from_the_fermi_level": {"−1.5 to 0 eV": 1.59, "−0.3 to 0 eV": 0.56, "0 to 0.3 eV": 0.27, "0 to 1.5 eV": 0.47}, "shares_at_the_fermi_level_percent": {"Ni 3d": 56, "Co 3d": 34, "Ga 4p": 5, "C 2p": 2, "Ga 4s": 1, "the rest": 2}, "states_at_the_fermi_level_per_eV_per_atom_of_its_element": {"Co 3d": 0.35, "Ni 3d": 0.29, "Ga 4s": 0.01, "Ga 4p": 0.052, "C 2p": 0.043}}, "ground_state": {"method": "r²SCAN", "program": "our DFT code", "energy_above_hull_meV_per_atom": 76, "magnetic_order": "antiferromagnetic"}, "notes_on_the_results": {"notes": ["Within 1.5 eV of the Fermi level the density of states, per eV and atom and averaged over about 0.1 eV, is highest (2.62) at −1.15 eV. It stays above half of that from −1.68 to −0.53 eV, which reaches beyond those 1.5 eV. Within 1.5 eV of the Fermi level it is lowest (0.16) at the upper end of that range."]}, "run_times": {"this_property": ["Our DFT code, r²SCAN single point with density of states (18 atoms, 245 k-points, 1,690-point k-mesh for the density of states, spin-polarised): 87 s on 16 vCPUs (AMD EPYC)."]}}